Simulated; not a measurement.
{"formula": "Y12In3Al", "space_group": "P4/mmm", "property": "plasma frequency and Fermi velocity", "method": {"name": "r²SCAN", "program": "The DFT code and BoltzTraP2 26.3.1", "known_error": "In our tests on 28 metals, its plasma frequencies missed the measured ones by 13% in the median and were mostly too high, most of all in the magnets Fe and FeSn, at 1.7 and 2.6 times the measured."}, "notes": ["BoltzTraP2 interpolated the bands from 814 irreducible k-points. The sums over the Fermi surface are at 300 K, without spin–orbit coupling. The plasma frequency is Drude's, unscreened. All electrons are taken to have one mean free path λ, which isn't calculated. Correlations that make electrons heavier are left out.", "These are the figures of the magnetic order that is given, and can change much with that order.", "The remaining notes are on the crystal's structure and ground state.", "r²SCAN can give a metal moments that are too large, or that the real one lacks, and can choose the wrong order."], "values": {"plasma_frequency_eV": 2.47, "rms_fermi_velocity_1e5_m_per_s": 3.14, "resistivity_times_mean_free_path_1e-16_ohm_m2": 28.4, "lowest_plasma_frequency_eV": 2.31, "highest_plasma_frequency_eV": 2.54, "resistivity_times_mean_free_path_along_best_axis_1e-16_ohm_m2": 26.6, "resistivity_times_mean_free_path_along_worst_axis_1e-16_ohm_m2": 32.6, "spin_polarisation_of_current_percent": 5}, "structure": {"cell": {"a": 4.857, "c": 19.426}, "sites": [["Y", "1a", 0, 0, 0], ["Y", "1b", 0, 0, 0.5], ["Y", "2g", 0, 0, 0.2518], ["Y", "4i", 0, 0.5, 0.1259], ["Y", "4i", 0, 0.5, 0.3782], ["In", "1c", 0.5, 0.5, 0], ["In", "2h", 0.5, 0.5, 0.2515], ["Al", "1d", 0.5, 0.5, 0.5]], "relaxed_in": "r²SCAN", "starting_structure": "a calculated one from the Alexandria database"}, "ground_state": {"method": "r²SCAN", "program": "dft", "energy_above_hull_meV_per_atom": 43, "magnetic_order": "ferromagnetic"}, "notes_on_the_results": {"notes": ["The plasma frequency is 2.54 eV in the ab plane and 2.31 along c, with a root mean square of 2.47.", "The resistivity times λ is 26.6 × 10⁻¹⁶ Ω m² in the ab plane and 32.6 along c, with a harmonic mean of 28.4.", "The mean plasma frequency is 1.79 eV for the majority spin and 1.70 eV for the minority spin, which add in squares. In these sums the two spins have 0.49 and 0.19 states per eV and atom, with root-mean-square velocities of 2.67 and 4.12 × 10⁵ m/s. With one relaxation time, the current's spin polarisation is 5%, in favour of the majority spin."]}, "run_times": {"this_property": ["r²SCAN single point with band energies, 10 runs (16 atoms, 484 k-points, spin-polarised): from 36 s (bands at 30 k-points) to 1.7 min (bands at 320 k-points) on 16 vCPUs (AMD EPYC), summing to 12 min.", "BoltzTraP2, band interpolation and Boltzmann transport, 5 runs (16 atoms, 24 bands): from 3 s (30 irreducible k-points) to 12 s (814 irreducible k-points) on 4 vCPUs (AMD EPYC), summing to 28 s.", "Together these used 3.3 vCPU-hours."]}}